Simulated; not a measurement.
{"formula": "C22H28CuN2O10", "space_group": "P-1", "property": "refractive index and optical absorption", "method": {"name": "r²SCAN+rVV10 by independent particles, moved to HSE06's gap, without excitons, local fields, phonons or spin–orbit coupling", "program": "dft", "known_error": "We have no test on magnets, and in our tests on 54 other crystals with direct gaps over 1.2 eV, it missed the refractive index measured below the gap by 3% on average."}, "notes": ["The onsets share the error of HSE06's gap. In our tests on nine magnetic oxides of copper, HSE06's gap was always wider than the measured one, by 1.4 eV on average.", "Coordinates of k are in the reciprocal axes of the conventional cell.", "The remaining notes are on the crystal's structure and ground state.", "r²SCAN binds monovalent Cu in oxides too weakly against divalent Cu and the metal, by about 0.1 eV for each Cu atom in our test against measurement. So it makes Cu₂O unstable against CuO and Cu, though the real one is stable.", "Without a U, the gap in r²SCAN+rVV10 of a compound with moments on an open d shell can be several times too narrow.", "r²SCAN+rVV10 can choose the wrong magnetic order, or give one to a crystal that really has none."], "caution": "Some of these results are doubtful; see the notes after them.", "structure": {"cell": {"a": 7.589, "b": 8.133, "c": 9.216, "alpha": 85.28, "beta": 89.02, "gamma": 79.92}, "sites": [["N", "2i", 0.3308, 0.5229, 0.8794], ["H", "2i", 0.019, 0.4699, 0.3084], ["H", "2i", 0.067, 0.2746, 0.2342], ["H", "2i", 0.1813, 0.4126, 0.0372], ["H", "2i", 0.2193, 0.3035, 0.8785], ["H", "2i", 0.227, 0.3352, 0.3489], ["H", "2i", 0.2349, 0.1827, 0.5872], ["H", "2i", 0.2959, 0.777, 0.8391], ["H", "2i", 0.3969, 0.2932, 1.0026], ["H", "2i", 0.425, 0.4287, 0.682], ["H", "2i", 0.4071, 0.5701, 0.186], ["H", "2i", 0.4953, 0.0465, 0.3215], ["H", "2i", 0.4375, 0.1456, 0.7504], ["H", "2i", 0.4869, 0.6205, 0.7174], ["H", "2i", 0.5283, 0.0368, 0.128], ["Cu", "1a", 0, 0, 0], ["C", "2i", -0.0007, 0.1156, 0.6993], ["C", "2i", 0.0036, 0.2601, 0.4593], ["C", "2i", 0.0848, 0.3396, 0.3308], ["C", "2i", 0.092, 0.1876, 0.5801], ["C", "2i", 0.1892, 0.8822, 0.3163], ["C", "2i", 0.2481, 0.6763, 0.9072], ["C", "2i", 0.2775, 0.8081, 0.4491], ["C", "2i", 0.2794, 0.3746, 0.9538], ["C", "2i", 0.2896, 0.9605, 0.2055], ["C", "2i", 0.4671, 0.4991, 0.7675], ["C", "2i", 0.48, 0.9771, 0.2271], ["O", "2i", 0.0922, 0.052, 0.8097], ["O", "2i", 0.1279, 0.7063, 0.9985], ["O", "2i", 0.1738, 0.7345, 0.5556], ["O", "2i", 0.2248, 0.0218, 0.0841], ["O", "2i", 0.4331, 0.7976, 0.4836]], "relaxed_in": "r²SCAN+rVV10", "starting_structure": "a measured one from the Crystallography Open Database"}, "values": {"refractive_index_at_long_wavelengths": 1.65, "electronic_permittivity": 2.74, "refractive_index_at_589_nm": 1.68, "refractive_index_at_589_nm_by_polarisation": {"at 21° from b": 1.53, "at 13° from a": 1.7, "at 28° from c": 1.8}, "birefringence_at_long_wavelengths": 0.24, "birefringence_at_589_nm": 0.265, "abbe_number": 36, "onset_of_direct_absorption_at_1_per_μm_eV": 4.68, "onset_above_band_gap_eV": 0.73, "onset_of_direct_absorption_at_10_per_μm_eV": 5.3, "direct_absorption_at_589_nm_per_μm": 0, "efficiency_of_an_ideal_solar_cell_0.5_μm_thick_by_direct_absorption_percent": 0.0}, "ground_state": {"method": "r²SCAN+rVV10", "program": "dft", "energy_above_hull_meV_per_atom": 193, "magnetic_order": "ferromagnetic", "kind_of_order_is_decided_in_this_method": false}, "notes_on_the_results": {"notes": ["Every transition is moved up by 2.18 eV, which makes the least direct gap 3.95 eV, as in HSE06. That is also its band gap.", "The transition across r²SCAN+rVV10's least direct gap, at the zone-boundary point k = (0.5, 0.5, 0.5), is forbidden or nearly so: its Kane energy 2|p|²/m is under 0.01 eV. The first transition at that point whose mean Kane energy is 1 eV or more lies 1.70 eV higher.", "Direct absorption that is under 1 per μm, but can still matter in a thick piece, begins at the least direct gap of 3.95 eV.", "Some polarisation reaches 1 per μm at 4.63 eV, and at 5.72 eV all of them do, a spread of 1.09 eV. The first polarisation lies at 33° from c and the last at 24° from b, 80° apart. In between, the strongest absorption falls back to 0.91 per μm, at 5.03 eV.", "Up to 11 eV, the mean ε₂, smoothed by 0.1 eV, has peaks of 2.0 at 5.7 eV, 1.9 at 6.6 eV, 2.3 at 7.8 eV and 1.6 at 8.6 eV.", "The shift exceeds the gap that it corrects, so the strength of the absorption near the edge is uncertain. Where that absorption is strong, the index is uncertain too, even at long wavelengths. In a magnet one shift for all transitions is crude, and those within an ion's own shell, which colour many such crystals, are missing. Local fields, which are strong in a molecule or a molecular ion, would lower the index most along its bonds, and can halve the birefringence, though they hardly changed a carbonate's.", "The remaining notes are on the crystal's structure and ground state.", "Its volume ends 7% smaller than in the measured structure from which it began. The calculation leaves out thermal and zero-point expansion.", "The magnetic order is undecided, since the lowest states are too close to rank with confidence. The spins lie 7.6 Å or more apart and hardly couple, so they would be paramagnetic at all but the lowest temperatures."]}, "run_times": {"this_property": ["HSE06 single point with band energies (63 atoms, 18 k-points, bands at 6 k-points, spin-polarised): 83 s on 32 vCPUs (Intel Xeon).", "r²SCAN+rVV10 single point with independent-particle optics (63 atoms, 80 k-points, 245 bands, k·p interpolation between the k-points, spin-polarised): 6.8 min on 16 vCPUs (Intel Xeon).", "r²SCAN+rVV10 single point with independent-particle optics (63 atoms, 80 k-points, 1 k-point for the optics, 80 empty bands, spin-polarised): 3.7 min on 16 vCPUs (Intel Xeon).", "Together these used 3.6 vCPU-hours."]}}